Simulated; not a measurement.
{"formula": "Ba4Sn5Ge2", "space_group": "P2/m", "property": "orbital make-up of the electronic states", "method": {"name": "r²SCAN, with Löwdin's projections of the states", "program": "our DFT code", "known_error": "In our tests on 61 crystals, our DFT code and VASP agreed within 0.05 eV on a centre and 1 point on a share nine times in ten, but another choice of orbitals often changes a share by 10 to 60% of itself, and typically moves a centre by 0.1 eV, or by 0.3 for an early metal's d and 0.7 for a metal's p."}, "notes": ["Our DFT code projects the states on free atoms' orbitals, made orthogonal by Löwdin's method, and our own script averages over energy, so counts and shares are approximate.", "A shell's centre is the mean energy of the middle 80% of its filled states, over all its element's atoms, and its marks are the means around their 10% and 90% points. Its count includes its share of the bonds, so a formally empty shell has one too.", "Energies are from the Fermi level, and states are counted down to −17 eV. A shell may have gaps between its marks, so its centre is a mean and needn't be a level. Weight in a distant band can pull a mark far out, and the centre too.", "Densities of states are of both spins, and are converged to about 5%, except beside narrow peaks and in dips. Those at the Fermi level are averaged over about 0.1 eV, so beside a steep edge they take in its tail.", "The rest of the states lies in shells that aren't named, such as most elements' outer s, or in no orbital, as between the atoms. Most metals' empty p shells aren't projected on, so their neighbours' counts and shares take in part of that weight.", "The empty d shell of Ba is projected on for the shares, and not for the counts.", "The d shell of Ba is wide enough to take in part of the neighbours' states, so its weight at the Fermi level can be too high.", "These states are calculated without spin–orbit coupling, which would split Ba 5p and Sn 5p."], "values": {"filled_shells": {"Ba 5p": {"electrons_per_atom": 6.0, "centre_eV": -13.93, "lower_mark_eV": -14.2, "upper_mark_eV": -13.5}, "Sn 5s": {"electrons_per_atom": 1.6, "centre_eV": -7.04, "lower_mark_eV": -9.2, "upper_mark_eV": -3.2}, "Sn 5p": {"electrons_per_atom": 3.1, "centre_eV": -2.14, "lower_mark_eV": -6.7, "upper_mark_eV": -0.6}, "Ge 4s": {"electrons_per_atom": 1.5, "centre_eV": -8.73, "lower_mark_eV": -10.4, "upper_mark_eV": -4.5}, "Ge 4p": {"electrons_per_atom": 3.2, "centre_eV": -2.84, "lower_mark_eV": -7.7, "upper_mark_eV": -0.8}}, "states_at_the_fermi_level_per_eV_per_atom": 0.51, "mean_states_per_eV_per_atom_in_ranges_from_the_fermi_level": {"−1.5 to 0 eV": 0.57, "−0.3 to 0 eV": 0.4, "0 to 0.3 eV": 0.5, "0 to 1.5 eV": 0.5}, "shares_at_the_fermi_level_percent": {"Ba 5d": 39, "Sn 5p": 37, "Ge 4p": 13, "Sn 5s": 5, "Ge 4s": 3, "the rest": 4}, "states_at_the_fermi_level_per_eV_per_atom_of_its_element": {"Ba 5d": 0.55, "Sn 5s": 0.051, "Sn 5p": 0.42, "Ge 4s": 0.073, "Ge 4p": 0.36}}, "structure": {"cell": {"a": 7.97, "b": 5.215, "c": 9.018, "beta": 90.83}, "sites": [["Ba", "2m", 0.2458, 0, 0.3786], ["Ba", "2m", 0.2792, 0, 0.8634], ["Sn", "1b", 0, 0.5, 0], ["Sn", "2n", 0.0815, 0.5, 0.6479], ["Sn", "2n", 0.3816, 0.5, 0.1251], ["Ge", "2n", 0.4226, 0.5, 0.6196]], "relaxed_in": "r²SCAN", "starting_structure": "a calculated one from the Alexandria database"}, "ground_state": {"method": "r²SCAN", "program": "our DFT code", "energy_above_hull_meV_per_atom": 74, "magnetic_order": "none"}, "notes_on_the_results": {"notes": ["Within 1.5 eV of the Fermi level the density of states, per eV and atom and averaged over about 0.1 eV, is highest (0.80) at −1.35 eV. Within 1.5 eV of the Fermi level it is lowest (0.34) at −0.30 eV."]}, "run_times": {"this_property": ["Our DFT code, r²SCAN single point with density of states, 2 runs (11 atoms, 140 k-points, 936-point k-mesh for the density of states): 57 to 67 s each on 16 vCPUs (AMD EPYC).", "Of these, the runs added for the analysis of the shells (methods run: r²SCAN) used 15 vCPU-minutes.", "Of these, the runs added for the analysis of the Fermi level (methods run: r²SCAN) used 18 vCPU-minutes.", "A calculation may also rest on runs that weren't added for it."]}}